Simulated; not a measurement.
{"formula": "Cs2AsBr5", "space_group": "I4mm", "property": "orbital make-up of the electronic states", "method": {"name": "r²SCAN+rVV10, with Löwdin's projections of the states", "program": "our DFT code", "known_error": "In our tests on 61 crystals, our DFT code and VASP agreed within 0.05 eV on a centre and 1 point on a share nine times in ten, but another choice of orbitals often changes a share by 10 to 60% of itself, and typically moves a centre by 0.1 eV, or by 0.3 for an early metal's d and 0.7 for a metal's p."}, "notes": ["Our DFT code projects the states on free atoms' orbitals, made orthogonal by Löwdin's method, and our own script averages over energy, so counts and shares are approximate.", "A shell's centre is the mean energy of the middle 80% of its filled states, over all its element's atoms, and its marks are the means around their 10% and 90% points. Its count includes its share of the bonds, so a formally empty shell has one too.", "Energies are from the valence-band top, and states are counted down to −17 eV. A shell may have gaps between its marks, so its centre is a mean and needn't be a level. Weight in a distant band can pull a mark far out, and the centre too.", "The shares of the highest filled and the lowest empty state are means over any states that are degenerate with them. Those within 0.3 eV can differ, since a flatter band nearby can outweigh that state.", "The rest of the states lies in shells that aren't named, such as most elements' outer s, or in no orbital, as between the atoms. Most metals' empty p shells aren't projected on, so their neighbours' counts and shares take in part of that weight.", "The empty d shell of Cs isn't projected on, so the other atoms' shares take in part of that weight.", "These states are calculated without spin–orbit coupling, which would split Br 4p and Cs 5p.", "The remaining notes are on the crystal's structure and ground state.", "The gap of a halide in r²SCAN+rVV10 is typically 25 to 35% too narrow, by our tests."], "structure": {"cell": {"a": 7.91, "c": 9.747}, "sites": [["Cs", "4b", 0, 0.5, 0], ["As", "2a", 0, 0, 0.2353], ["Br", "2a", 0, 0, 0.9925], ["Br", "8c", 0.2376, 0.2376, 0.25]], "relaxed_in": "r²SCAN+rVV10", "starting_structure": "a calculated one from the Open Quantum Materials Database"}, "values": {"filled_shells": {"Cs 5p": {"electrons_per_atom": 6.0, "centre_eV": -6.9, "lower_mark_eV": -7.0, "upper_mark_eV": -6.8}, "As 4s": {"electrons_per_atom": 1.9, "centre_eV": -9.61, "lower_mark_eV": -15.0, "upper_mark_eV": -1.2}, "As 4p": {"electrons_per_atom": 2.5, "centre_eV": null, "lower_mark_eV": null, "upper_mark_eV": -2.9}, "Br 4p": {"electrons_per_atom": 5.4, "centre_eV": -1.57, "lower_mark_eV": -3.7, "upper_mark_eV": -0.6}}, "shares_within_0.3_eV_of_the_valence_band_top_percent": {"Br 4p": 82, "As 4s": 13, "As 4p": 3, "the rest": 1}, "shares_within_0.3_eV_of_the_conduction_band_bottom_percent": {"As 4p": 55, "Br 4p": 31, "As 4s": 2, "the rest": 12}, "shares_of_the_highest_filled_state_percent": {"Br 4p": 83, "As 4s": 14, "As 4p": 3, "the rest": 1}, "shares_of_the_lowest_empty_state_percent": {"As 4p": 56, "Br 4p": 29, "As 4s": 1, "the rest": 14}}, "ground_state": {"method": "r²SCAN+rVV10", "program": "our DFT code", "energy_above_hull_meV_per_atom": 39, "magnetic_order": "none"}, "notes_on_the_results": {"notes": ["Part of As 4p lies far down, among the s bands, which pull its lower mark down to −11.6 eV, and can pull its centre too, which comes out at −4.30 eV, so neither is given as a value.", "The highest energy at which Cs 5p holds most of the states is −6.75 eV, and the next band begins 2.60 eV above that."]}, "run_times": {"this_property": ["Our DFT code, r²SCAN+rVV10 single point with density of states (8 atoms, 5×5×5 k-mesh, 10×10×10 k-mesh for the density of states): 15 s on 16 vCPUs (AMD EPYC)."]}}